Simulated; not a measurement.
{"material": "amorphous SiO₂/largely crystalline HfO₂ with an oxide layer of 75% Ce and 25% Ac", "family": "dipole layers between amorphous silica and largely crystalline hafnia", "design": {"dopant": "Ac", "codopant": "Ce", "share": 75}, "added_cations_1e14_per_cm2": {"Ac": 1.81, "Ce": 5.44}, "method": "Learned potentials made this structure. NEP89 quenched the two films, and PET-MAD relaxed them, and then, with every mass set to 25 u, melted the middle of the stack at 5000 K, held it at 3200 K for 4.5 ps, cooled it to 1400 K in 9 ps and then to 100 K, and relaxed it. r²SCAN at 500 eV (PAW, Γ point, dipole correction) then relaxed it for up to 12 steps, towards 0.12 eV/Å. Atoms tagged 0 stayed where the potentials put them, and those tagged 2 moved as one body. The undoped stacks' and crystalline oxides' values were calculated beforehand in the DFT code, with the same PAW files. A threshold shift is the vacuum step of a blank, which is the same stack with a layer of HfO₂, less this stack's.", "check_against_measurements": "This method missed its check: for six elements, differences between mean shifts were 0.32 V off, where 0.25 was allowed and predicting no change gives 0.44. That supports a large change's direction, and not its size. The other quantities are unchecked. No measured shift was compared for Ac. No measured shift was compared for Ce.", "limits": "There is no silicon channel, gate metal or fixed charge, and the layer was put at the interface by hand. The potentials have no explicit long-range electrostatics. PET-MAD's energies favour large dipoles more than r²SCAN's do, so it probably exaggerates differences between layers. The slab's free faces can set its gap. The melt's height is fixed by an assumed volume for each oxide, which the added thickness mostly repeats.", "note": "This is one small glass. Its step scatters from glass to glass by 0.6 to 1.2 V, depending on the layer, so only the mean of many is a prediction. A state's shares are as the DFT code divides it among the atoms, and another division would give other shares.", "zero_of_the_shifts": "The blank only adds HfO₂ to HfO₂, which should shift nothing, yet its vacuum step lies 0.26 ± 0.05 V from that of the stack with no layer, for an unknown cause. So the zero of these shifts is unsure by about that much, and those from the blank were mostly more negative than the measured ones.", "threshold_shift_of_all_cells_V": {"mean": -0.595, "standard_error": 0.069, "cells": 121, "mean_from_the_stack_with_no_layer": -0.328}, "r2SCAN": {"vacuum_step_hafnia_less_silica_eV": -1.375, "slab_gap_eV": 1.771, "highest_filled_state_shares": {"O": 0.94, "Si": 0.0, "Hf": 0.05, "Ce": 0.01, "Ac": 0.0}, "lowest_empty_state_shares": {"O": 0.05, "Si": 0.0, "Hf": 0.0, "Ce": 0.95, "Ac": 0.0}, "threshold_shift_V": -0.218, "largest_force_left_eV_per_angstrom": 0.114, "dopants": {"Ac": {"effective_coordination_number": 5.65, "oxygen_bond_angstrom": 2.5, "share_of_its_oxygens_on_Si": 0.64, "share_of_its_oxygens_on_Hf": 0.55}, "Ce": {"effective_coordination_number": 5.68, "oxygen_bond_angstrom": 2.278, "share_of_its_oxygens_on_Si": 0.24, "share_of_its_oxygens_on_Hf": 0.68}}, "Si_O_Si_bridges": 40, "oxygens_on_one_Si": 16, "O_O_bonds": 0}, "structure_from_the_learned_potentials": {"cell_angstrom": [10.5, 10.5, 30.0], "elements": "O O O Si O O Si O O Si Si Si O O Si Si O Si O Si O Si Si Si O O Si O Si O O O Si Si O O Si O O Si O O Si O O O O O O O O O O Si O Si Si O O Si O O O O O O O O Si O O O O O O O Hf Hf Hf Hf Hf Hf O Hf O Hf O O O O Hf O Hf O O O Hf O O Hf O O O O O O Hf Hf O O O O Hf Hf O O O O O O O O O O Hf O O O O O Hf Hf Hf Hf O Hf O Hf O O O O O Hf O Ce O O O O O Ce O O O O O Ac O O Ce Ce O Ac Ce O Ce", "tags": "10010000100000111011110111110010001010000100001011110011000110000111010121122221211111121222112222112211111121212121211121222121221122221212122111111111111111111111111", "positions_angstrom": [[4.273, 10.392, 11.907], [1.394, 6.51, 7.622], [8.62, 4.161, 5.365], [0.442, 6.577, 11.286], [8.257, 10.079, 8.905], [5.277, 7.773, 5.837], [3.845, 8.242, 6.405], [9.301, 0.424, 6.803], [5.041, 8.304, 10.362], [4.896, 7.31, 9.115], [1.675, 0.043, 8.99], [8.517, 4.153, 8.493], [9.757, 8.275, 7.536], [2.667, 0.768, 7.954], [8.104, 10.239, 10.514], [7.289, 2.307, 11.268], [6.378, 1.904, 12.55], [6.628, 7.547, 6.691], [4.045, 6.142, 9.863], [5.471, 9.319, 11.538], [4.03, 2.026, 10.107], [8.297, 5.165, 11.364], [4.367, 3.67, 6.408], [3.422, 6.366, 11.357], [8.486, 1.248, 10.976], [9.585, 10.473, 14.287], [6.469, 10.377, 16.592], [2.05, 9.191, 14.234], [2.022, 5.938, 6.24], [6.277, 7.185, 8.258], [8.286, 5.084, 9.752], [3.202, 4.806, 6.273], [3.911, 0.792, 6.943], [8.727, 9.536, 7.454], [6.466, 2.612, 9.855], [3.847, 7.892, 8.009], [7.961, 4.34, 16.827], [3.892, 2.138, 5.985], [4.679, 3.568, 7.997], [0.535, 7.675, 8.343], [0.061, 2.708, 6.534], [8.06, 3.632, 11.795], [7.195, 4.681, 6.035], [7.486, 8.92, 6.623], [1.434, 8.998, 8.587], [0.747, 5.16, 5.523], [9.189, 5.327, 16.389], [3.81, 9.864, 6.162], [0.125, 7.108, 9.806], [6.502, 10.264, 10.762], [7.175, 0.671, 17.853], [5.953, 8.586, 12.891], [7.202, 4.192, 7.573], [10.064, 4.243, 6.184], [9.829, 5.547, 11.816], [1.905, 7.858, 13.34], [5.148, 2.332, 8.926], [7.341, 6.294, 5.974], [0.371, 0.977, 8.789], [3.335, 1.078, 11.217], [2.175, 0.194, 10.504], [2.702, 7.331, 5.65], [9.688, 4.899, 7.636], [8.979, 2.593, 8.61], [5.714, 4.137, 5.557], [0.539, 7.812, 12.377], [2.848, 1.872, 12.527], [1.785, 6.463, 14.164], [9.943, 1.676, 7.658], [1.884, 5.739, 11.304], [5.21, 1.019, 7.939], [4.358, 5.524, 12.357], [9.955, 0.816, 24.635], [1.0, 4.866, 18.184], [4.409, 8.963, 19.891], [1.206, 3.21, 22.619], [2.958, 4.627, 23.1], [1.206, 1.964, 24.207], [8.211, 7.209, 24.21], [8.165, 3.908, 20.312], [6.458, 4.628, 23.1], [5.938, 10.229, 19.416], [6.631, 4.583, 13.932], [6.429, 2.739, 14.385], [3.281, 5.079, 20.918], [3.414, 8.439, 18.164], [9.952, 7.945, 20.553], [8.217, 8.458, 22.628], [6.839, 9.635, 21.027], [1.207, 5.737, 22.82], [9.958, 9.873, 23.113], [1.209, 8.459, 22.627], [0.663, 2.027, 20.814], [7.387, 8.433, 18.756], [9.961, 8.505, 24.589], [2.957, 8.507, 24.583], [8.207, 1.962, 24.205], [2.955, 3.26, 24.575], [6.269, 4.078, 20.859], [0.466, 9.174, 19.242], [9.956, 3.258, 24.58], [4.706, 0.489, 22.816], [0.224, 0.051, 20.657], [4.64, 6.024, 15.072], [2.174, 4.348, 15.936], [2.644, 2.116, 20.735], [4.369, 6.913, 20.736], [9.116, 1.624, 18.152], [4.709, 5.741, 22.812], [2.287, 1.378, 15.984], [6.454, 3.258, 24.571], [9.993, 8.111, 15.529], [2.955, 9.875, 23.109], [6.052, 6.38, 13.541], [2.962, 6.064, 24.628], [5.297, 1.493, 19.87], [8.209, 0.485, 22.821], [8.582, 5.874, 19.794], [10.146, 4.182, 21.008], [2.786, 7.035, 16.858], [2.956, 0.819, 24.631], [6.731, 5.391, 17.065], [1.205, 0.487, 22.822], [4.704, 3.215, 22.616], [6.456, 9.876, 23.108], [2.102, 7.783, 19.679], [6.458, 6.065, 24.627], [6.24, 6.783, 21.035], [8.213, 3.21, 22.619], [8.209, 5.738, 22.816], [7.899, 7.733, 20.566], [4.273, 3.126, 20.292], [4.705, 1.965, 24.201], [4.71, 7.211, 24.206], [9.958, 6.063, 24.632], [9.958, 4.624, 23.105], [0.668, 2.203, 18.865], [1.209, 7.21, 24.211], [10.396, 7.367, 18.057], [6.46, 8.507, 24.58], [1.89, 9.668, 17.786], [4.708, 8.463, 22.624], [6.454, 0.818, 24.629], [1.79, 2.883, 17.301], [7.592, 7.11, 14.634], [0.485, 6.017, 19.857], [8.936, 2.004, 20.123], [7.694, 3.032, 15.932], [4.5, 2.911, 14.725], [6.026, 0.805, 15.36], [10.344, 1.992, 16.576], [8.648, 8.72, 13.644], [3.587, 3.436, 18.294], [4.505, 6.619, 18.744], [3.12, 7.762, 12.192], [5.113, 9.706, 17.344], [7.45, 9.267, 15.981], [2.82, 4.149, 13.615], [8.764, 9.146, 11.476], [8.282, 3.595, 18.271], [8.204, 7.448, 16.943], [4.395, 5.307, 16.953], [9.761, 10.178, 17.898], [3.811, 0.445, 14.431], [0.417, 10.381, 15.893], [7.269, 6.258, 11.891], [0.841, 6.242, 16.302]]}, "structure_after_r2SCAN": {"cell_angstrom": [10.5, 10.5, 30.0], "elements": "O O O Si O O Si O O Si Si Si O O Si Si O Si O Si O Si Si Si O O Si O Si O O O Si Si O O Si O O Si O O Si O O O O O O O O O O Si O Si Si O O Si O O O O O O O O Si O O O O O O O Hf Hf Hf Hf Hf Hf O Hf O Hf O O O O Hf O Hf O O O Hf O O Hf O O O O O O Hf Hf O O O O Hf Hf O O O O O O O O O O Hf O O O O O Hf Hf Hf Hf O Hf O Hf O O O O O Hf O Ce O O O O O Ce O O O O O Ac O O Ce Ce O Ac Ce O Ce", "tags": "10010000100000111011110111110010001010000100001011110011000110000111010121122221211111121222112222112211111121212121211121222121221122221212122111111111111111111111111", "positions_angstrom": [[4.289, 10.33, 11.874], [1.394, 6.51, 7.622], [8.62, 4.161, 5.365], [0.459, 6.511, 11.246], [8.257, 10.079, 8.905], [5.277, 7.773, 5.837], [3.845, 8.242, 6.405], [9.301, 0.424, 6.803], [5.049, 8.26, 10.38], [4.896, 7.31, 9.115], [1.675, 0.043, 8.99], [8.517, 4.153, 8.493], [9.757, 8.275, 7.536], [2.667, 0.768, 7.954], [8.132, 10.201, 10.511], [7.294, 2.27, 11.248], [6.369, 1.856, 12.517], [6.628, 7.547, 6.691], [4.051, 6.112, 9.813], [5.492, 9.26, 11.554], [4.041, 2.003, 10.112], [8.314, 5.129, 11.352], [4.367, 3.67, 6.408], [3.427, 6.306, 11.305], [8.494, 1.21, 10.979], [9.672, 10.272, 14.175], [6.526, 10.214, 16.508], [2.066, 9.06, 14.23], [2.022, 5.938, 6.24], [6.277, 7.185, 8.258], [8.272, 5.089, 9.744], [3.202, 4.806, 6.273], [3.911, 0.792, 6.943], [8.727, 9.536, 7.454], [6.478, 2.592, 9.839], [3.847, 7.892, 8.009], [8.001, 4.167, 16.777], [3.892, 2.138, 5.985], [4.679, 3.568, 7.997], [0.535, 7.675, 8.343], [0.061, 2.708, 6.534], [8.075, 3.594, 11.763], [7.195, 4.681, 6.035], [7.486, 8.92, 6.623], [1.434, 8.998, 8.587], [0.747, 5.16, 5.523], [9.219, 5.16, 16.333], [3.81, 9.864, 6.162], [0.122, 7.077, 9.79], [6.541, 10.192, 10.797], [7.193, 0.486, 17.8], [5.932, 8.519, 12.914], [7.202, 4.192, 7.573], [10.064, 4.243, 6.184], [9.848, 5.493, 11.796], [1.915, 7.755, 13.302], [5.148, 2.332, 8.926], [7.341, 6.294, 5.974], [0.371, 0.977, 8.789], [3.361, 1.027, 11.207], [2.177, 0.177, 10.502], [2.702, 7.331, 5.65], [9.688, 4.899, 7.636], [8.979, 2.593, 8.61], [5.714, 4.137, 5.557], [0.548, 7.735, 12.351], [2.881, 1.788, 12.537], [1.805, 6.349, 14.105], [9.943, 1.676, 7.658], [1.893, 5.669, 11.247], [5.21, 1.019, 7.939], [4.39, 5.47, 12.282], [9.944, 0.5, 24.541], [0.995, 4.652, 18.108], [4.44, 8.685, 19.779], [1.195, 2.894, 22.526], [2.948, 4.311, 23.007], [1.195, 1.648, 24.113], [8.201, 6.893, 24.116], [8.169, 3.637, 20.246], [6.447, 4.312, 23.006], [5.962, 9.97, 19.321], [6.66, 4.487, 13.88], [6.446, 2.648, 14.363], [3.281, 4.803, 20.824], [3.44, 8.172, 18.068], [9.945, 7.726, 20.436], [8.206, 8.142, 22.534], [6.829, 9.361, 20.938], [1.197, 5.421, 22.726], [9.948, 9.557, 23.019], [1.199, 8.143, 22.533], [0.666, 1.76, 20.715], [7.398, 8.196, 18.667], [9.951, 8.189, 24.496], [2.946, 8.191, 24.489], [8.196, 1.646, 24.111], [2.945, 2.944, 24.482], [6.263, 3.796, 20.76], [0.48, 8.927, 19.11], [9.946, 2.942, 24.487], [4.696, 0.173, 22.723], [0.264, -0.205, 20.526], [4.629, 5.878, 14.998], [2.144, 4.165, 15.856], [2.644, 1.879, 20.627], [4.393, 6.628, 20.65], [9.141, 1.412, 18.054], [4.698, 5.425, 22.718], [2.297, 1.171, 15.97], [6.444, 2.942, 24.477], [10.02, 7.882, 15.396], [2.945, 9.559, 23.016], [6.038, 6.267, 13.51], [2.951, 5.748, 24.535], [5.286, 1.22, 19.775], [8.199, 0.169, 22.727], [8.598, 5.62, 19.759], [10.159, 3.904, 20.915], [2.841, 6.763, 16.774], [2.946, 0.503, 24.538], [6.752, 5.195, 16.994], [1.194, 0.171, 22.728], [4.694, 2.899, 22.523], [6.446, 9.56, 23.015], [2.09, 7.54, 19.544], [6.448, 5.749, 24.534], [6.257, 6.495, 20.956], [8.202, 2.894, 22.525], [8.199, 5.422, 22.723], [7.896, 7.475, 20.477], [4.278, 2.863, 20.193], [4.695, 1.649, 24.107], [4.7, 6.895, 24.113], [9.947, 5.747, 24.539], [9.948, 4.309, 23.011], [0.675, 1.97, 18.769], [1.198, 6.894, 24.118], [10.352, 7.171, 17.94], [6.449, 8.191, 24.487], [1.906, 9.368, 17.626], [4.698, 8.147, 22.531], [6.444, 0.502, 24.536], [1.773, 2.695, 17.221], [7.539, 7.012, 14.643], [0.457, 5.772, 19.776], [8.934, 1.741, 20.026], [7.777, 2.88, 15.847], [4.55, 2.855, 14.822], [6.097, 0.682, 15.302], [10.356, 1.813, 16.467], [8.719, 8.538, 13.558], [3.6, 3.224, 18.19], [4.515, 6.339, 18.656], [3.112, 7.696, 12.144], [5.174, 9.475, 17.203], [7.592, 9.184, 15.896], [2.861, 4.035, 13.55], [8.812, 9.085, 11.428], [8.323, 3.397, 18.204], [8.217, 7.284, 16.827], [4.406, 5.019, 16.843], [9.803, 9.983, 17.788], [3.879, 0.307, 14.399], [0.479, 10.22, 15.813], [7.329, 6.249, 11.911], [0.858, 6.075, 16.204]]}, "run_times": ["melt and quench of 2 cells with the learned potential PET-MAD, 64 runs (167 atoms): 2,176 to 5,663 s each on 4 vCPUs (AMD EPYC, Intel Xeon).", "r²SCAN relaxation, 126 runs (167 atoms): 623 to 8,731 s each on 16 vCPUs (AMD EPYC, Intel Xeon).", "HSE06 single point, 4 runs (167 atoms): 1,169 to 1,828 s each on 16 vCPUs (AMD EPYC, Intel Xeon).", "r²SCAN relaxation, with no result as it passed its time limit: 21,604 s on 16 vCPUs (Intel Xeon)."]}